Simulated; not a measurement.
{"formula": "MgSiO3", "space_group": "R-3", "property": "relaxed structure and ground state", "method": {"name": "r²SCAN+rVV10", "program": "dft", "in_general": "The crystal is relaxed with density functional theory in a plane-wave PAW code, using r²SCAN+rVV10, with spin. That is r²SCAN, a meta-GGA functional, with the nonlocal rVV10 term for dispersion forces. DFT starts from a learned potential's guess (PET-MAD or PET-OMat) where that lies near the starting structure, and from the starting structure too where the guess goes far. A few collinear magnetic orders are tried wherever a moment survives, and the relaxation keeps the starting symmetry unless such an order lowers it. All this is at 0 K, for perfectly ordered crystals, without zero-point energy, spin–orbit coupling or a Hubbard U."}, "structure": {"cell": {"a": 4.724, "c": 13.521}, "sites": [["Mg", "6c", 0, 0, 0.1405], ["Si", "6c", 0, 0, 0.3424], ["O", "18f", 0.0113, 0.3804, 0.9262]], "relaxed_in": "r²SCAN+rVV10", "starting_structure": "a calculated one from the Materials Project", "before_relaxation": {"space_group": "R-3", "cell": {"a": 4.787, "c": 13.729}, "sites": [["Mg", "6c", 0, 0, 0.1396], ["Si", "6c", 0, 0, 0.3421], ["O", "18f", 0.0114, 0.3815, 0.9265]]}}, "values": {"volume_Å3_per_atom": 8.71, "density_g_per_cm3": 3.83, "formation_energy_eV_per_atom": -3.024, "cohesive_energy_eV_per_atom": 6.06, "band_gap_eV": 7.12, "least_direct_gap_eV": 7.23, "magnetic_order": "none"}, "notes_on_the_results": {"notes": ["Relaxed MgSiO₃: space group R-3, 10 atoms in the primitive cell, 8.71 Å³ per atom, 3.83 g/cm³", "Neighbours: Mg has 6 O (3 at 1.99 and 3 at 2.16 Å) [MgO₆ octahedron, angles 71 to 101°]. Si has 6 O (3 at 1.76 and 3 at 1.83 Å) [SiO₆ octahedron, angles 81 to 97°]. O has 2 Si at 1.76 and 1.83 Å and 2 Mg at 1.99 and 2.16 Å. The shortest Mg–Si distance is 2.73 Å, Si–Si 2.74 Å and Mg–Mg 2.82 Å.", "Formation energy: −3.024 eV per atom, from hcp Mg (space group P6_3/mmc), Si (space group Fd-3m) and O₂ molecules.", "Magnetism: no moments survive from a start with parallel spins.", "Band gap (r²SCAN+rVV10): 7.12 eV, indirect, from a point near k = (0.07, 0.17, 0.06) to Γ. The least direct gap is 7.23 eV, at Γ. Here k is in the reciprocal axes of the conventional cell."]}, "run_times": {"this_calculation": ["r²SCAN+rVV10 single point, 2 runs (10 atoms): 18 s (100 k-points, spin-polarised) and 18 s (448 k-points) on 4 vCPUs (Intel Xeon).", "r²SCAN+rVV10 relaxation (10 atoms, 100 k-points, 6 steps): 28 s on 4 vCPUs (Intel Xeon).", "r²SCAN+rVV10 single point with band energies, 3 runs (10 atoms, 100 k-points): from 5 s (bands at 42 k-points) to 8 s (bands at 139 k-points) on 4 vCPUs (AMD EPYC), summing to 18 s.", "Together these used 5.5 vCPU-minutes."]}}